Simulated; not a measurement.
{"formula": "MgRh3", "space_group": "Imm2", "property": "optical response and colour of a metal", "method": {"name": "r²SCAN", "program": "dft", "known_error": "In our tests on 21 metals, its reflectance near 633 nm missed the measured one by 4 percentage points in the median, but by 19 to 28 in copper, TiN and AuAl₂, and in an earlier test by 38 in VN."}, "notes": ["The spectrum is that of independent particles, without local fields or spin–orbit coupling. The free electrons' damping isn't calculated, but taken as 0.1 eV. The transitions between bands are smeared by 0.1 eV, and their lifetimes, which would smooth peaks and dips, are left out.", "A reflectance is a flat surface's at normal incidence, and the colour is that of its mirror reflection in daylight. They and ε are means over polarisations. The film is free-standing and has that mean ε, and the sunlight is AM1.5G. The sphere is far smaller than the wavelength, and a value for a range is a mean over photon energy.", "The lowest plasmon is taken as the first energy at which ε₁ rises through zero with an ε₂ under 2, or under 5 if that zero is sharp. The strongest peak of energy loss can lie far higher. Over 8 eV ε₁ often grazes zero, so the plasmon can be many eV wide, and another zero could have counted. Its energy hasn't been tested against measurement."], "caution": "The crystal's structure or ground state is in some doubt; see the notes after the results.", "values": {"unscreened_plasma_energy_of_free_electrons_eV": 5.57, "least_unscreened_plasma_energy_over_polarisations_eV": 3.72, "polarisation_of_plasmon_and_onset": "along a", "lowest_plasmon_eV": 8.65, "interband_onset_eV": null, "reflectance_percent": {"450 nm": 70, "550 nm": 71, "633 nm": 70, "650 nm": 70}, "permittivity_at_633_nm": {"ε1": -15, "ε2": 33}, "interband_ε2": {"0.5 eV": 96, "0.75 eV": 86, "1 eV": 64, "1.25 eV": 48, "1.5 eV": 41, "2 eV": 32, "3 eV": 14, "5 eV": 5.1}, "plasmonic_quality_−ε1/ε2_at_633_nm": 0.46, "colour_CIELAB": {"L*": 87, "a*": -1, "b*": 1, "C*": 1}, "sunlight_absorbed_by_an_opaque_piece_percent": 27, "daylight_through_a_10_nm_film_percent": 13, "width_of_hyperbolic_range_eV": 0.0, "absorption_of_a_small_sphere_in_water_um2_per_um3": {"400 to 700 nm": 10, "700 to 1350 nm": 2.8}, "mean_interband_ε2_from_800_to_2500_nm": 65}, "structure": {"cell": {"a": 2.752, "b": 8.706, "c": 4.716}, "sites": [["Mg", "2a", 0, 0, 0], ["Rh", "2b", 0, 0.5, 0.0129], ["Rh", "4d", 0, 0.246, 0.3291]], "relaxed_in": "r²SCAN", "starting_structure": "a calculated one from the Materials Project"}, "ground_state": {"method": "r²SCAN", "program": "dft", "energy_above_hull_meV_per_atom": 0, "magnetic_order": "none"}, "notes_on_the_results": {"notes": ["The free electrons' plasma energy is 5.57 eV (7.1 along a, 3.7 along b and 5.4 along c). The plasmon is given for light polarised along a, where the crystal conducts best. With the transitions between bands, the lowest plasmon lies at 8.65 eV, where that polarisation's ε₁ rises through zero and ε₂, with the free electrons' part, is 2.0.", "For light polarised along a, the ε₂ of the transitions between bands is already over 1 at 0.3 eV, the lowest energy that is looked at, so no onset is given. A clear window, in which it stays under 1 just above the plasmon, is looked for only where the plasmon lies under 5 eV.", "At 633 nm, depending on the polarisation, it reflects 73% along a, 69% along b and 69% along c, a contrast of 5 points by the unrounded values.", "The absorption of a small sphere of it in water has no strong, clear peak between 0.5 and 5 eV, but rises to 107 μm² per μm³ by 5 eV. The sphere's plasmon needs ε₁ near −3.5 and a small ε₂.", "From 0.35 eV to 0.76 eV, ε₁ is negative for one polarisation and positive for another. But to count as hyperbolic it has to be larger in size than ε₂ in both, and no such range is 0.05 eV wide. Within that stretch it comes nearest at 0.46 eV, where ε is −174 + 137i along a, 15 + 132i along b and −88 + 118i along c.", "The remaining notes are on the crystal's structure and ground state.", "Learned potentials relaxed some other structures of this formula and put them higher, and DFT didn't calculate them, so one may still be lower."]}, "run_times": {"this_property": ["r²SCAN single point with independent-particle optics (4 atoms, 1,080 k-points, 34 empty bands, k·p interpolation between the k-points): 9.2 min on 4 vCPUs (AMD EPYC)."]}}